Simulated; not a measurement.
{"formula": "K2Pb(OH)6", "space_group": "R-3", "property": "point defect", "of": {"defect": "K vacancy"}, "method": {"name": "r²SCAN supercell at one k-point, searched from several starting structures in PBEsol, corrected for its size, and set against HSE06's band edges", "program": "VASP 6.6.1, with our DFT code for the band edges and the permittivity, and pydefect 0.10.1 for the correction", "known_error": "This sort of defect wasn't checked systematically, but donors' levels deeper than 0.1 eV were 0.4 eV from measured ones on average, and anion vacancies' 0.6 eV, and localised holes were up to 0.8 eV too deep; formation energies were 0.5 eV off for Schottky and Frenkel pairs, nearly all in halides, and a like calculation of neutral oxygen vacancies was 0.8 eV off."}, "notes": ["Charges from +1 to −1 were calculated, in a supercell of 105 atoms whose images lie 11.0 Å apart. There, at one mean-value k-point, away from Γ, VASP relaxed five defect structures with PBEsol, and then, with r²SCAN, the best at each charge that the defect held. A relaxation stops, often at its first step in the second functional, once it is predicted to gain under 4 meV more in the first or 8 meV in the second, and that gain is counted. One that runs out of steps may have up to 50 meV left. The size correction (after Kumagai and Oba) uses a static permittivity of 7.0 to 7.9 by axis.", "In such a compound of Pb, HSE06's gap may be too wide as well as too narrow, and the levels' depths err with it. The edges' error also passes into the formation energies of charged states, and of those with a shallow or localised carrier.", "The remaining notes are on the crystal's structure and ground state.", "The gap in r²SCAN is typically 20 to 30% too narrow, by our tests."], "caution": "Some of these results are doubtful; see the notes after them.", "values": {"host_band_gap_eV": 3.79, "stable_charges": [0, -1], "further_charges_may_be_stable": true, "transition_levels": [{"charges": "0/-1", "above_valence_band_eV": 1.55, "below_conduction_band_eV": 2.25, "kind": "hole localised at the defect"}], "formation_energy_with_fermi_level_at_valence_band_top_eV": {"0": 2.37, "-1": 3.91}, "formation_energy_with_fermi_level_in_mid_gap_eV": 2.02, "growth_for_these_energies": {"chemical_potentials_from_elements_at_0_K_eV": {"K": -2.53}, "in_equilibrium_with": ["solid KOH·H₂O from the Materials Project", "solid PbO from the Materials Project", "solid Pb₃O₂(OH)₂ from the Materials Project"]}, "opposite_growth": {"chemical_potentials_from_elements_at_0_K_eV": {"K": -2.14}, "in_equilibrium_with": ["solid KOH·H₂O from the Materials Project", "solid PbO from the Materials Project", "solid KOH from the Materials Project"], "adds_to_formation_energy_eV": 0.39}, "unpaired_electrons": {"0": 1, "-1": 0}, "capture_of_a_carrier": {"charge_before": 0, "captures": "electron", "zero_phonon_line_eV": 2.25, "relaxation_energy_eV": 1.38, "mean_phonon_energy_meV": 115, "huang_rhys_factor": null, "classical_barrier_to_nonradiative_capture_eV": 0.14, "emission_peak_if_radiative_eV": null, "emission_width_at_300_K_eV": null}}, "structure": {"cell": {"a": 6.641, "c": 12.839}, "sites": [["K", "6c", 0, 0, 0.2875], ["Pb", "3a", 0, 0, 0], ["O", "18f", 0.0293, 0.4472, 0.762], ["H", "18f", 0.0018, 0.449, 0.1953]], "relaxed_in": "r²SCAN", "starting_structure": "a calculated one from the Materials Project"}, "ground_state": {"method": "r²SCAN", "program": "our DFT code", "energy_above_hull_meV_per_atom": 0, "magnetic_order": "none"}, "notes_on_the_results": {"notes": ["Aligned by the mean electrostatic potential, HSE06's valence-band top lies 0.69 eV below r²SCAN's, and its conduction-band bottom 0.31 eV above r²SCAN's, whose gap is 2.79 eV with the supercell's settings. These values leave out spin–orbit coupling, which hardly changes the ground state's gap. Unless it is said below, a deep level stays put while those edges move, so its depth changes by that edge's shift.", "At the level (0/−1) the hole is localised on a single O (one with 1 H, 2 K and 1 Pb neighbours). Its energy is taken from the orbital that it empties, in the distorted cell with that orbital filled, since r²SCAN would spread it out, and moves with the valence-band top from r²SCAN to HSE06. It isn't known whether the defect can turn positive, since no starting structure put a second hole into the first one's distortion.", "At a charge of −1, its 9 nearest H (at first 2.74 to 3.20 Å away) move about 0.05 Å inwards, and its 9 nearest O (at first 2.80 to 3.06 Å away) move about 0.05 Å outwards. At a charge of 0 the defect has the localised hole. 88% of its orbital is on one O. The O's bond to H, of 0.98 Å, lengthens by 0.05 Å, its bond to Pb, of 2.17 Å, lengthens by 0.23 Å, and its 2 bonds to K, of 2.87 to 2.91 Å, lengthen by between 0.05 and 0.39 Å. The O moves 0.24 Å relative to those neighbours.", "By these energies the crystal can't form from H₂ and O₂ at 1000 K and 1 bar (−0.71 eV for H and −1.10 eV for O), so the growth that needs the least of those gases is taken, whether or not it is the best.", "At a charge of 0 the defect can capture an electron from the conduction-band bottom, which frees 2.25 eV. The atoms then move, by 3.6 amu^½ Å in mass-weighted distance, and give 1.38 eV to phonons, so the emission peaks at 0.87 eV. Of that relaxation, 0.38 eV is the correction for the cell's size, mostly for the ions' polarisation beyond it. The motion and its forces are only those within the cell. By the forces that set off that motion, the phonons' mean energy is 115 meV, and so the Huang–Rhys factor is 12. That makes the band 0.94 eV wide at half its height in the cold, and 0.95 eV at 300 K. The two states' parabolas cross 0.14 eV up, which is the classical barrier to capture without light. Any error in HSE06's gap passes into these energies. Stiff modes rule the phonons' mean energy, and far softer ones the atoms' motion, so that Huang–Rhys factor can't be trusted. By these energies so much of what the capture frees goes to phonons that it would hardly give light, so its peak and width are only for information. The electron is taken from its band's edge, though by this method it first traps itself in this crystal, by 0.47 eV, which would lower the zero-phonon line by as much. In our tests in GaN, this method's emission peaks were 0.15 to 0.9 eV too low.", "These further numbers aren't settled. A state at a charge of 0 isn't counted, since some of the charge is in a band. If it is counted, then by r²SCAN's own states, at 0 and −1, without the trapped one, (0/−1) lies 0.26 eV above the valence-band top. A carrier in a wide orbital is counted from its band edge there, and moves with it from r²SCAN to HSE06. The energy of so spread a hole depends on the cell. At its one k-point, the perfect crystal's highest filled level lies 0.01 eV below the valence-band top.", "By this method a hole also traps itself in the perfect crystal, by 0.84 eV, so no more than the rest of its depth binds it to the defect."]}, "run_times": {"this_property": ["Our DFT code, r²SCAN single point (15 atoms, 4×4×4 k-mesh): 5 s on 4 vCPUs (Intel Xeon).", "Our DFT code, HSE06 single point (15 atoms, 4×4×4 k-mesh): 23 s on 16 vCPUs (Intel Xeon).", "Our DFT code, r²SCAN single point with band energies (15 atoms, 5×5×5 k-mesh, bands at 4 k-points): 9 s on 4 vCPUs (Intel Xeon).", "Our DFT code, r²SCAN DFPT Γ-point phonons, permittivity and Born charges with their ground state (15 atoms, 80 k-points, further k-points of its own for the field's response): 22 s on 16 vCPUs (AMD EPYC).", "pydefect, finite-size charge corrections, 12 runs: 2 to 4 s each on 4 vCPUs (AMD EPYC), summing to 37 s.", "Its runs, timed or not, include those on the perfect crystal, and any on an element, but not those behind its hull of competing phases."]}}